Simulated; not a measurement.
{"formula": "RbCuZrSe3", "space_group": "Cmcm", "property": "formation and cohesive energy", "units": {"formation energy": "eV per atom", "cohesive energy": "eV per atom"}, "notes": ["These energies are for 0 K, without zero-point motion, and without spin–orbit coupling unless their method names it.", "The starting structure is a calculated one from the Alexandria database, with 12 atoms in the primitive cell.", "A method without structure_from relaxed the crystal itself. Its time sums all of its runs on this crystal, with any search of magnetic orders. A method with structure_from starts from that ground state, whose runs its time leaves out, and so does one with relaxed_again_from, which then relaxes the crystal by its own method. Runs on elements and free atoms, which many crystals share, are mostly left out too. Machines differ, so like runs' times can differ severalfold. K-points are counted before symmetry."], "calculated": {"the local density approximation": [{"method": "LDA", "program": "our DFT code", "notes": ["Its PAW files were made for PBE, and in tests two programs' LDA formation energies typically differed by 0.01 eV per atom, and by 0.02 in oxides."], "values": {"formation energy": -1.159}, "vCPU_hours": 0.25, "longest_run": "Our DFT code, LDA single point (12 atoms, 320 k-points): 30 s on 4 vCPUs (Intel Xeon)"}], "GGAs": [{"method": "BLYP", "program": "our DFT code", "values": {"formation energy": -1.165}, "vCPU_hours": 0.19, "longest_run": "Our DFT code, BLYP relaxation (12 atoms, 81 k-points, 6 steps): 29 s on 4 vCPUs (Intel Xeon)"}, {"method": "PBE", "program": "VASP 6.6.1", "values": {"formation energy": -1.135}}, {"method": "PBE", "program": "our DFT code", "values": {"formation energy": -1.136}, "vCPU_hours": 0.15, "longest_run": "Our DFT code, PBE single point (12 atoms, 160 k-points): 16 s on 4 vCPUs (AMD EPYC)"}, {"method": "PBEsol", "program": "our DFT code", "values": {"formation energy": -1.141}, "vCPU_hours": 0.17, "longest_run": "Our DFT code, PBEsol relaxation (12 atoms, 81 k-points, 6 steps): 28 s on 4 vCPUs (Intel Xeon)"}, {"method": "PBEsol", "program": "VASP 6.6.1", "values": {"formation energy": -1.139}}, {"method": "revPBE", "program": "our DFT code", "values": {"formation energy": -1.091}, "vCPU_hours": 0.16, "longest_run": "Our DFT code, revPBE relaxation (12 atoms, 81 k-points, 6 steps): 30 s on 4 vCPUs (Intel Xeon)"}, {"method": "RPBE", "program": "our DFT code", "values": {"formation energy": -1.08}, "vCPU_hours": 0.17, "longest_run": "Our DFT code, RPBE relaxation (12 atoms, 81 k-points, 6 steps): 30 s on 4 vCPUs (Intel Xeon)"}], "GGAs with dispersion forces": [{"method": "BEEF-vdW", "program": "VASP 6.6.1", "values": {"formation energy": -1.129}}, {"method": "optB86b-vdW", "program": "VASP 6.6.1", "values": {"formation energy": -1.166}}, {"method": "optB88-vdW", "program": "VASP 6.6.1", "values": {"formation energy": -1.195}}, {"method": "PBE+D3", "program": "our DFT code", "values": {"formation energy": -1.128}, "vCPU_hours": 0.15, "longest_run": "Our DFT code, PBE+D3 single point with band energies (12 atoms, 80 k-points, bands at 99 k-points): 25 s on 4 vCPUs (Intel Xeon)"}, {"method": "rev-vdW-DF2", "program": "VASP 6.6.1", "values": {"formation energy": -1.158}}, {"method": "revPBE+D3", "program": "our DFT code", "values": {"formation energy": -1.099}, "vCPU_hours": 0.16, "longest_run": "Our DFT code, revPBE+D3 single point with band energies (12 atoms, 80 k-points, bands at 99 k-points): 26 s on 4 vCPUs (Intel Xeon)"}, {"method": "rVV10", "program": "VASP 6.6.1", "values": {"formation energy": -1.109}}, {"method": "vdW-DF-cx", "program": "VASP 6.6.1", "values": {"formation energy": -1.154}}, {"method": "vdW-DF2", "program": "VASP 6.6.1", "values": {"formation energy": -1.162}}, {"method": "vdW-DF3-opt2", "program": "VASP 6.6.1", "values": {"formation energy": -1.159}}], "meta-GGAs": [{"method": "LAK", "program": "VASP 6.6.1", "values": {"formation energy": -1.288}}, {"method": "MS2", "program": "VASP 6.6.1", "values": {"formation energy": -1.191}}, {"method": "revTPSS", "program": "VASP 6.6.1", "notes": ["In our tests this functional took one or more elements, which it isn't run on, to energies that seem too low by over 0.1 eV per atom. A compound could do the same."], "values": {"formation energy": -1.165}}, {"method": "r²SCAN", "program": "our DFT code", "values": {"formation energy": -1.329, "cohesive energy": 4.32}, "vCPU_hours": 0.2, "longest_run": "Our DFT code, r²SCAN single point (12 atoms, 120 k-points): 20 s on 4 vCPUs (Intel Xeon)", "notes_on_the_results": {"notes": ["Its formation energy is from bcc Rb (space group Im-3m), fcc Cu (space group Fm-3m), ω-Zr (space group P6/mmm, lower in r²SCAN than its usual form) and trigonal Se (space group P3_121)."]}}, {"method": "r²SCAN", "program": "VASP 6.6.1", "values": {"formation energy": -1.331, "cohesive energy": 4.32}, "notes_on_the_results": {"notes": ["Its formation energy is from bcc Rb (space group Im-3m), fcc Cu (space group Fm-3m), ω-Zr (space group P6/mmm, lower in r²SCAN than its usual form) and trigonal Se (space group P3_121)."]}}, {"method": "r²SCAN", "program": "ABINIT 10.8.3", "values": {"formation energy": -1.328}, "notes_on_the_results": {"notes": ["Its formation energy is from bcc Rb (space group Im-3m), fcc Cu (space group Fm-3m), ω-Zr (space group P6/mmm, lower in r²SCAN than its usual form) and trigonal Se (space group P3_121)."]}}, {"method": "r²SCAN+D3", "program": "our DFT code", "values": {"formation energy": -1.327}, "vCPU_hours": 0.22, "longest_run": "Our DFT code, r²SCAN+D3 single point (12 atoms, 160 k-points): 28 s on 4 vCPUs (Intel Xeon)"}, {"method": "r²SCAN+D4", "program": "our DFT code", "values": {"formation energy": -1.315}, "vCPU_hours": 0.27, "longest_run": "Our DFT code, r²SCAN+D4 single point (12 atoms, 160 k-points): 28 s on 4 vCPUs (Intel Xeon)"}, {"method": "r²SCAN+rVV10", "program": "our DFT code", "values": {"formation energy": -1.33, "cohesive energy": 4.5}, "vCPU_hours": 0.25, "longest_run": "Our DFT code, r²SCAN+rVV10 single point (12 atoms, 48 k-points, spin-polarised): 26 s on 4 vCPUs (Intel Xeon)", "notes_on_the_results": {"notes": ["Its formation energy is from bcc Rb (space group Im-3m), fcc Cu (space group Fm-3m), ω-Zr (space group P6/mmm, lower in r²SCAN+rVV10 than its usual form) and trigonal Se (space group P3_121)."]}}], "hybrid functionals": [{"method": "B3LYP", "program": "our DFT code", "values": {"formation energy": -1.323}, "vCPU_hours": 3.6, "longest_run": "Our DFT code, B3LYP single point (12 atoms, 48 k-points): 2.9 min on 16 vCPUs (AMD EPYC)"}, {"method": "HSE06", "program": "our DFT code", "values": {"formation energy": -1.306}, "vCPU_hours": 3.4, "longest_run": "Our DFT code, HSE06 single point (12 atoms, 48 k-points, spin-polarised): 5.4 min on 16 vCPUs (AMD EPYC)"}, {"method": "HSE06+D3", "program": "our DFT code", "values": {"formation energy": -1.324}, "vCPU_hours": 4.3, "longest_run": "Our DFT code, HSE06+D3 single point (12 atoms, 48 k-points, spin-polarised): 6.2 min on 16 vCPUs (Intel Xeon)"}, {"method": "HSEsol", "program": "our DFT code", "values": {"formation energy": -1.323}, "vCPU_hours": 6.8, "longest_run": "Our DFT code, HSEsol relaxation (12 atoms, 48 k-points, 6 steps): 6.5 min on 16 vCPUs (AMD EPYC)"}, {"method": "PBE0", "program": "our DFT code", "values": {"formation energy": -1.319}, "vCPU_hours": 3.9, "longest_run": "Our DFT code, PBE0 single point (12 atoms, 48 k-points, spin-polarised): 6.5 min on 16 vCPUs (Intel Xeon)"}, {"method": "r²SCAN0", "program": "our DFT code", "values": {"formation energy": -1.443}, "vCPU_hours": 4.0, "longest_run": "Our DFT code, r²SCAN0 single point (12 atoms, 48 k-points, spin-polarised): 4.8 min on 16 vCPUs (AMD EPYC)"}, {"method": "r²SCANh", "program": "our DFT code", "values": {"formation energy": -1.377}, "vCPU_hours": 4.3, "longest_run": "Our DFT code, r²SCANh single point (12 atoms, 48 k-points, spin-polarised): 6.3 min on 16 vCPUs (Intel Xeon)"}]}, "without_a_value": [{"methods": ["AM05 in VASP"], "why": "It ran, and gave no value of this that we count. Its report says: Elemental Zr couldn't be calculated in AM05, so there is no formation energy."}, {"methods": ["SCAN in VASP"], "why": "Our set-up doesn't run it."}, {"methods": ["r²SCAN-L in VASP"], "why": "Our set-up doesn't run it."}, {"methods": ["OFR2 in VASP"], "why": "Our set-up doesn't run it."}]}